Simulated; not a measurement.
{"formula": "Na2Cr2O7·2H2O", "space_group": "P2_1", "property": "electric field gradients and quadrupole couplings", "method": {"name": "r²SCAN", "program": "dft", "known_error": "In our tests on 74 crystals, 83 quadrupole couplings of various elements lay typically 10% from the measured ones, and within 25% four times in five, though small ones can be far off."}, "notes": ["The gradients are for atoms at rest. Vzz is the tensor's principal value of largest size. A coupling is the size of eQVzz/h, for the isotope's tabulated quadrupole moment Q (Stone, IAEA, INDC(NDS)-0833, 2021). A site's number counts its element's sites in the structure's order.", "Our tests had no ²H. Where water or a CH₃, NH₃ or NH₄ group turns, a measured coupling is an average, and can be far smaller.", "The remaining notes are on the crystal's structure and ground state.", "In a chromate or an alkali metal's vanadate, the gap in r²SCAN can be too wide, as four were by 15 to 23% in our tests."], "caution": "Some of these results are doubtful; see the notes after them.", "values": {"sites": {"Na1": {"Vzz_1e21_V_per_m2": -0.54, "asymmetry": 0.53, "Vzz_axis": "at 28° to its shortest bond (to O)", "isotope": "23Na", "quadrupole_coupling_size_MHz": 1.35, "highest_NQR_line_MHz": 0.707}, "Na2": {"Vzz_1e21_V_per_m2": -0.55, "asymmetry": 0.64, "Vzz_axis": "at 22° to its shortest bond (to O)", "isotope": "23Na", "quadrupole_coupling_size_MHz": 1.39, "highest_NQR_line_MHz": 0.74}, "Na3": {"Vzz_1e21_V_per_m2": 0.59, "asymmetry": 0.96, "Vzz_axis": "towards a neighbouring O", "isotope": "23Na", "quadrupole_coupling_size_MHz": 1.5, "highest_NQR_line_MHz": 0.855}, "Na4": {"Vzz_1e21_V_per_m2": -0.38, "asymmetry": 0.69, "Vzz_axis": "at 43° to its shortest bond (to O)", "isotope": "23Na", "quadrupole_coupling_size_MHz": 0.947, "highest_NQR_line_MHz": 0.51}, "Cr1": {"Vzz_1e21_V_per_m2": 5.16, "asymmetry": 0.18, "isotope": "53Cr", "quadrupole_coupling_size_MHz": 18.7, "highest_NQR_line_MHz": 9.4}, "Cr2": {"Vzz_1e21_V_per_m2": 3.69, "asymmetry": 0.21, "isotope": "53Cr", "quadrupole_coupling_size_MHz": 13.4, "highest_NQR_line_MHz": 6.74}, "Cr3": {"Vzz_1e21_V_per_m2": 3.52, "asymmetry": 0.11, "isotope": "53Cr", "quadrupole_coupling_size_MHz": 12.8, "highest_NQR_line_MHz": 6.39}, "Cr4": {"Vzz_1e21_V_per_m2": 3.57, "asymmetry": 0.37, "isotope": "53Cr", "quadrupole_coupling_size_MHz": 13.0, "highest_NQR_line_MHz": 6.63}, "O1": {"Vzz_1e21_V_per_m2": -4.42, "asymmetry": 0.58, "isotope": "17O", "quadrupole_coupling_size_MHz": 2.73, "highest_NQR_line_MHz": 0.775}, "O2": {"Vzz_1e21_V_per_m2": -14.5, "asymmetry": 0.78, "isotope": "17O", "quadrupole_coupling_size_MHz": 8.99, "highest_NQR_line_MHz": 2.46}, "O3": {"Vzz_1e21_V_per_m2": -4.43, "asymmetry": 0.64, "isotope": "17O", "quadrupole_coupling_size_MHz": 2.74, "highest_NQR_line_MHz": 0.771}, "O4": {"Vzz_1e21_V_per_m2": 5.68, "asymmetry": 0.75, "isotope": "17O", "quadrupole_coupling_size_MHz": 3.51, "highest_NQR_line_MHz": 0.968}, "O5": {"Vzz_1e21_V_per_m2": -4.75, "asymmetry": 0.62, "isotope": "17O", "quadrupole_coupling_size_MHz": 2.94, "highest_NQR_line_MHz": 0.827}, "O6": {"Vzz_1e21_V_per_m2": -4.99, "asymmetry": 0.72, "isotope": "17O", "quadrupole_coupling_size_MHz": 3.09, "highest_NQR_line_MHz": 0.856}, "O7": {"Vzz_1e21_V_per_m2": -14.6, "asymmetry": 0.79, "isotope": "17O", "quadrupole_coupling_size_MHz": 9.06, "highest_NQR_line_MHz": 2.48}, "O8": {"Vzz_1e21_V_per_m2": -4.39, "asymmetry": 0.77, "isotope": "17O", "quadrupole_coupling_size_MHz": 2.72, "highest_NQR_line_MHz": 0.748}, "O9": {"Vzz_1e21_V_per_m2": -5.03, "asymmetry": 0.66, "isotope": "17O", "quadrupole_coupling_size_MHz": 3.12, "highest_NQR_line_MHz": 0.871}, "O10": {"Vzz_1e21_V_per_m2": -14.8, "asymmetry": 0.78, "isotope": "17O", "quadrupole_coupling_size_MHz": 9.16, "highest_NQR_line_MHz": 2.51}, "O11": {"Vzz_1e21_V_per_m2": -4.72, "asymmetry": 0.64, "isotope": "17O", "quadrupole_coupling_size_MHz": 2.92, "highest_NQR_line_MHz": 0.821}, "O12": {"Vzz_1e21_V_per_m2": -14.4, "asymmetry": 0.78, "isotope": "17O", "quadrupole_coupling_size_MHz": 8.93, "highest_NQR_line_MHz": 2.45}, "O13": {"Vzz_1e21_V_per_m2": -4.65, "asymmetry": 0.69, "isotope": "17O", "quadrupole_coupling_size_MHz": 2.88, "highest_NQR_line_MHz": 0.801}, "O14": {"Vzz_1e21_V_per_m2": -4.5, "asymmetry": 0.71, "isotope": "17O", "quadrupole_coupling_size_MHz": 2.79, "highest_NQR_line_MHz": 0.774}, "O15": {"Vzz_1e21_V_per_m2": -4.12, "asymmetry": 0.59, "isotope": "17O", "quadrupole_coupling_size_MHz": 2.55, "highest_NQR_line_MHz": 0.723}, "O16": {"Vzz_1e21_V_per_m2": -4.34, "asymmetry": 0.72, "isotope": "17O", "quadrupole_coupling_size_MHz": 2.69, "highest_NQR_line_MHz": 0.744}, "O17": {"Vzz_1e21_V_per_m2": 5.73, "asymmetry": 0.75, "isotope": "17O", "quadrupole_coupling_size_MHz": 3.55, "highest_NQR_line_MHz": 0.978}, "O18": {"Vzz_1e21_V_per_m2": -4.57, "asymmetry": 0.64, "isotope": "17O", "quadrupole_coupling_size_MHz": 2.83, "highest_NQR_line_MHz": 0.793}, "H1": {"Vzz_1e21_V_per_m2": 3.73, "asymmetry": 0.14, "isotope": "2H", "quadrupole_coupling_size_MHz": 0.258, "highest_NQR_line_MHz": 0.203}, "H2": {"Vzz_1e21_V_per_m2": 3.98, "asymmetry": 0.13, "isotope": "2H", "quadrupole_coupling_size_MHz": 0.275, "highest_NQR_line_MHz": 0.216}, "H3": {"Vzz_1e21_V_per_m2": 4.05, "asymmetry": 0.12, "isotope": "2H", "quadrupole_coupling_size_MHz": 0.28, "highest_NQR_line_MHz": 0.218}, "H4": {"Vzz_1e21_V_per_m2": 3.82, "asymmetry": 0.14, "isotope": "2H", "quadrupole_coupling_size_MHz": 0.264, "highest_NQR_line_MHz": 0.207}, "H5": {"Vzz_1e21_V_per_m2": 3.89, "asymmetry": 0.12, "isotope": "2H", "quadrupole_coupling_size_MHz": 0.269, "highest_NQR_line_MHz": 0.21}, "H6": {"Vzz_1e21_V_per_m2": 4.13, "asymmetry": 0.11, "isotope": "2H", "quadrupole_coupling_size_MHz": 0.285, "highest_NQR_line_MHz": 0.222}, "H7": {"Vzz_1e21_V_per_m2": 3.76, "asymmetry": 0.13, "isotope": "2H", "quadrupole_coupling_size_MHz": 0.26, "highest_NQR_line_MHz": 0.203}, "H8": {"Vzz_1e21_V_per_m2": 3.77, "asymmetry": 0.13, "isotope": "2H", "quadrupole_coupling_size_MHz": 0.26, "highest_NQR_line_MHz": 0.204}}}, "structure": {"cell": {"a": 6.055, "b": 10.669, "c": 12.656, "beta": 95.05}, "sites": [["Na", "2a", 0.0365, 0, 0.2442], ["Na", "2a", 0.1076, 0.4734, 0.4694], ["Na", "2a", 0.3234, -0.0004, 0.7722], ["Na", "2a", 0.3465, 0.5121, 0.9835], ["Cr", "2a", 0.1489, 0.3192, 0.1972], ["Cr", "2a", 0.1618, 0.8178, 0.0119], ["Cr", "2a", 0.3552, 0.7621, 0.5489], ["Cr", "2a", 0.4416, 0.31, 0.6648], ["O", "2a", -0.0013, 0.9055, 0.0732], ["O", "2a", 0.0087, 0.5985, 0.3106], ["O", "2a", 0.1065, 0.6727, 0.0319], ["O", "2a", 0.1148, 0.8479, 0.8742], ["O", "2a", 0.1194, 0.7997, 0.4905], ["O", "2a", 0.1172, 0.3352, 0.3209], ["O", "2a", 0.1349, 0.0819, 0.4201], ["O", "2a", 0.1938, 0.3368, 0.6956], ["O", "2a", 0.2184, 0.1784, 0.1725], ["O", "2a", 0.3157, 0.5894, 0.8056], ["O", "2a", 0.3226, 0.4191, 0.1563], ["O", "2a", 0.3427, 0.1197, 0.9288], ["O", "2a", 0.3818, 0.82, 0.6665], ["O", "2a", 0.3808, 0.6115, 0.5531], ["O", "2a", 0.3904, 0.913, 0.2813], ["O", "2a", 0.4187, 0.8455, 0.0478], ["O", "2a", 0.4331, 0.3243, 0.5248], ["O", "2a", 0.4808, 0.6705, 0.3012], ["H", "2a", 0.0349, 0.1856, 0.6811], ["H", "2a", 0.1137, 0.172, 0.4167], ["H", "2a", 0.151, 0.6042, 0.2814], ["H", "2a", 0.197, 0.1311, 0.9542], ["H", "2a", 0.295, 0.0717, 0.4271], ["H", "2a", 0.3464, 0.6755, 0.7878], ["H", "2a", 0.4049, 0.2039, 0.9281], ["H", "2a", 0.4297, 0.5421, 0.7731]], "relaxed_in": "r²SCAN", "starting_structure": "a calculated one from the Materials Project"}, "ground_state": {"method": "r²SCAN", "program": "dft", "energy_above_hull_meV_per_atom": 1, "magnetic_order": "none"}, "notes_on_the_results": {"notes": ["Where the asymmetry is near 1, Vzz's sign and axis say little."]}, "run_times": {"this_property": ["r²SCAN single point with electric field gradients (68 atoms, 54 k-points): 82 s on 16 vCPUs (AMD EPYC)."]}}